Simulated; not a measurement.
{"formula": "C12H8Cl2N2O5", "space_group": "P-1", "property": "relaxed structure and formation energy", "method": {"name": "r²SCAN+rVV10", "program": "dft", "known_error": "On molecular and organic crystals with hydrogen in our tests, none with a Hubbard U, it put 14 formation energies 0.1 eV per atom below their measured enthalpies, and made volumes 5% too small, on average. Its competing phases and elements may have used any of our builds. Put on one zero, their energies agreed within 0.13 meV per atom in nine of ten, but about one magnetic run in fifty ended in another state."}, "notes": ["The hull is built from a list of measured and predicted phases of these elements, in the same method. Most of those were relaxed by a learned potential and then loosely by DFT, which in a few left the potential's cell as it was.", "The formation energy leaves out zero-point energy, which matters with so much hydrogen.", "The cohesive energy is relative to free atoms, and not to free molecules.", "An organic compound can lie far above the hull and still keep, since its bonds change only over high barriers.", "The groups are judged by their atoms' distances, and leave out bonds to metals.", "A label such as C1 counts that element's sites, in the structure's order.", "The formation energy is relative to graphite, H₂ molecules, O₂ molecules, N₂ molecules and Cl₂ molecules.", "Our list of phases has no other structure of this formula, so none was compared."], "caution": "Some of these results are doubtful; see the notes after them.", "values": {"formation_energy_eV_per_atom": -0.269, "energy_above_hull_meV_per_atom": 381, "cohesive_energy_eV_per_atom": 5.02, "band_gap_eV": 1.6, "gap_is_direct": false, "least_direct_gap_eV": 1.62, "density_g_per_cm3": 1.8, "volume_Å3_per_atom": 10.52, "magnetic_order": "none", "covalent_groups_of_non_metals_per_formula_unit": {"C5H4ClNO": 1, "C7H4ClNO4": 1}, "dimensions_of_bonding": 0, "is_polar": false, "nearest_neighbours_Å": {"H–O": 0.98, "C–H": 1.08, "C–O": 1.22, "O–N": 1.22, "C–N": 1.32, "C–C": 1.38, "C–Cl": 1.73}, "neighbours": {"C1": "1 O at 1.34 Å and 2 C at 1.39 and 1.40 Å", "C2": "1 N at 1.32 Å, 1 C at 1.40 Å (N–C–C 123°) and 1 Cl at 1.73 Å", "C3, C4, C5, C9 and C12": "1 H at 1.08 Å and 2 C at 1.38 to 1.40 Å (C–C–C 118 to 122°)", "C6": "2 C at 1.39 and 1.40 Å (121° apart) and 1 Cl at 1.73 Å", "C7": "2 C at 1.39 Å and 1 N at 1.45 Å", "C8": "1 H at 1.08 Å, 1 N at 1.34 Å and 1 C at 1.38 Å (N–C–C 122°)", "C10": "2 O at 1.22 and 1.31 Å (126° apart) and 1 C at 1.50 Å", "C11": "3 C (2 at 1.40 and 1 at 1.50 Å)", "H1, H2, H4, H6, H7 and H8": "1 C at 1.08 Å", "H3": "1 O at 0.98 Å, facing 1 O at 1.93 Å (O–H···O 154°)", "H5": "1 O at 1.04 Å, facing 1 N at 1.59 Å (O–H···N 175°)", "O1 and O4": "1 N at 1.22 to 1.23 Å", "O2 and O3": "1 H at 0.98 to 1.04 Å and 1 C at 1.31 to 1.34 Å", "O5": "1 C at 1.22 Å", "N1": "2 C at 1.32 and 1.34 Å (119° apart)", "N2": "2 O at 1.22 and 1.23 Å (124° apart) and 1 C at 1.45 Å", "Cl1 and Cl2": "1 C at 1.73 Å"}, "lowest_mixture_of_other_formulas": [{"formula": "NH4Cl", "space_group": "P-43m", "share_of_atoms": 0.414, "formation_energy_eV_per_atom": -0.706, "structure_is_from": "the Materials Project"}, {"formula": "C", "share_of_atoms": 0.328}, {"formula": "CO2", "space_group": "Pa-3", "share_of_atoms": 0.259, "formation_energy_eV_per_atom": -1.384, "structure_is_from": "the Materials Project"}], "energy_above_that_mixture_meV_per_atom": 381}, "structure": {"cell": {"a": 6.022, "b": 9.842, "c": 10.939, "alpha": 83.42, "beta": 75.35, "gamma": 77.08}, "sites": [["C", "2i", -0.0107, 0.3975, 0.3098], ["C", "2i", 0.0491, 0.2904, 0.3988], ["C", "2i", 0.1077, 0.5075, 0.2891], ["C", "2i", 0.2145, 0.1137, 0.0829], ["C", "2i", 0.2792, 0.5052, 0.3538], ["C", "2i", 0.2949, 0.001, 0.1596], ["C", "2i", 0.3277, 0.2255, 0.0588], ["C", "2i", 0.3284, 0.3929, 0.4381], ["C", "2i", 0.4167, 0.8802, 0.8087], ["C", "2i", 0.4225, 0.1184, 0.7041], ["C", "2i", 0.4796, 0.0027, 0.2153], ["C", "2i", 0.4868, 0.769, 0.8895], ["H", "2i", 0.0637, 0.593, 0.2224], ["H", "2i", 0.0688, 0.115, 0.0415], ["H", "2i", 0.2086, 0.5321, 0.8076], ["H", "2i", 0.2793, 0.877, 0.7623], ["H", "2i", 0.2992, 0.1623, 0.5532], ["H", "2i", 0.3742, 0.5896, 0.3371], ["H", "2i", 0.4041, 0.6794, 0.9103], ["H", "2i", 0.4618, 0.3839, 0.4906], ["O", "2i", 0.044, 0.3539, 0.9617], ["O", "2i", 0.1759, 0.6127, 0.7492], ["O", "2i", 0.3685, 0.0777, 0.6076], ["O", "2i", 0.3691, 0.4258, 0.9309], ["O", "2i", 0.3925, 0.2392, 0.7308], ["N", "2i", 0.2133, 0.2878, 0.4598], ["N", "2i", 0.2412, 0.3429, 0.9782], ["Cl", "2i", 0.1006, 0.845, 0.5665], ["Cl", "2i", 0.1506, 0.8632, 0.1879]], "relaxed_in": "r²SCAN+rVV10", "before_relaxation": {"source": "a measured one from the Crystallography Open Database", "space_group": "P-1", "cell": {"a": 6.158, "b": 9.918, "c": 11.148, "alpha": 83.33, "beta": 76.26, "gamma": 77.05}, "sites": [["C", "2i", 0.0009, 0.3993, 0.3113], ["C", "2i", 0.0596, 0.2916, 0.3973], ["C", "2i", 0.1162, 0.5071, 0.292], ["C", "2i", 0.2224, 0.1149, 0.081], ["C", "2i", 0.2851, 0.5028, 0.3557], ["C", "2i", 0.2987, 0.0034, 0.1584], ["C", "2i", 0.3319, 0.2251, 0.0592], ["C", "2i", 0.3325, 0.3905, 0.4376], ["C", "2i", 0.4204, 0.8798, 0.8084], ["C", "2i", 0.4279, 0.1163, 0.7043], ["C", "2i", 0.4783, 0.0044, 0.2143], ["C", "2i", 0.4892, 0.7694, 0.8885], ["H", "2i", 0.0798, 0.5836, 0.2354], ["H", "2i", 0.0981, 0.1152, 0.0442], ["H", "2i", 0.185, 0.542, 0.789], ["H", "2i", 0.3021, 0.8767, 0.7681], ["H", "2i", 0.323, 0.142, 0.568], ["H", "2i", 0.367, 0.5756, 0.3433], ["H", "2i", 0.4155, 0.6925, 0.9067], ["H", "2i", 0.4493, 0.3872, 0.4809], ["O", "2i", 0.0611, 0.351, 0.9545], ["O", "2i", 0.1635, 0.6094, 0.7478], ["O", "2i", 0.3726, 0.0745, 0.6107], ["O", "2i", 0.3727, 0.4248, 0.934], ["O", "2i", 0.4032, 0.2354, 0.7271], ["N", "2i", 0.2205, 0.2862, 0.4586], ["N", "2i", 0.2501, 0.3421, 0.9764], ["Cl", "2i", 0.0852, 0.8432, 0.5712], ["Cl", "2i", 0.1551, 0.8679, 0.1858]]}}, "measured": ["Measured at 173 K: a = 6.158 Å, b = 9.918 Å, c = 11.148 Å, α = 83.33°, β = 76.26° and γ = 77.05° (Lemmerer et al., CrystEngComm, 2015; COD 7219646). The relaxed volume is 5.1% smaller. In the measured cell, the relaxed fractional coordinates put every atom but H within 0.12 Å of its measured place, and every H within 0.29 Å. A measured place of H is often rough, above all where it was found with X-rays, which hardly see H and put it too near the atom that it is bonded to."], "notes_on_the_results": {"notes": ["DFT reaches this structure both by itself and after a learned potential has taken the relaxation's first steps. No distortion of lower symmetry was looked for, except any that an order of spins or orbitals brings, so the crystal may be unstable against one.", "Its volume ends 5% smaller than in the measured structure from which it began. The calculation leaves out thermal and zero-point expansion.", "The strongest bonds, judged by their lengths, form separate C₇H₄O₄NCl and C₅H₄ONCl groups, and the shortest contact between those is H–N at 1.59 Å. Between atoms other than H it is O–N at 2.63 Å.", "No moments survive from a start with parallel spins.", "The band gap is indirect, from the zone-boundary point k = (0, 0, 0.5) to a point near k = (0.23, −0.4, 0.02). The least direct gap lies at the zone-boundary point k = (0, 0.5, 0.5). Here k is in the reciprocal axes of the conventional cell.", "In our tests on crystals of molecules, so narrow a gap in r²SCAN+rVV10 was typically 25 to 40% narrower than HSE06's, which may itself be too narrow."]}, "run_times": {"relaxation_and_ground_state": ["The learned potential PET-MAD, first guess at the structure, which DFT may not use (58 atoms): 33 s on 4 vCPUs (AMD EPYC).", "r²SCAN+rVV10 single point, 2 runs (58 atoms, 16 k-points, spin-polarised): 14 to 45 s each on 16 vCPUs (Intel Xeon).", "r²SCAN+rVV10 relaxation, 5 runs (58 atoms): from 17 s (18 k-points, 2 steps) to 57 s (12 k-points, 10 steps) on 16 vCPUs, summing to 2.9 min.", "r²SCAN+rVV10 single point with band energies, 2 runs (58 atoms, 18 k-points): 35 s (bands at 66 k-points) and 44 s (bands at 89 k-points) on 16 vCPUs (Intel Xeon).", "Together these used 85 vCPU-minutes."]}}